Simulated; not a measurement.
{"formula": "Hf2Ni2Ga", "space_group": "P4/mbm", "property": "electric field gradients and quadrupole couplings", "method": {"name": "r²SCAN", "program": "our DFT code", "known_error": "In our tests on 74 crystals, 83 quadrupole couplings of various elements lay typically 10% from the measured ones, and within 25% four times in five, though small ones can be far off."}, "notes": ["The gradients are for atoms at rest. Vzz is the tensor's principal value of largest size. A coupling is the size of eQVzz/h, for the isotope's tabulated quadrupole moment Q (Stone, IAEA, INDC(NDS)-0833, 2021).", "Spin–orbit coupling is left out, which can move the gradients at and beside Hf. In our tests it moved some heavy elements' by next to nothing, and Bi's in Bi₂Se₃ by over half.", "The gradient at Ni is less sure than the known error says. In our repeats of gradients over 0.3 × 10²¹ V/m² that passed our other checks, our DFT code's and VASP's sizes differed by over a quarter at 17 of 48 sites of Ni and 12 of 44 of Ir, against 4% of all others."], "caution": "Some of these results are doubtful; see the notes after them.", "values": {"sites": {"Hf": {"Vzz_1e21_V_per_m2": 17.9, "asymmetry": 0.64, "isotope": "177Hf", "quadrupole_coupling_size_MHz": 1457, "highest_NQR_line_MHz": 299}, "Ni": {"Vzz_1e21_V_per_m2": 5.79, "asymmetry": 0.58, "isotope": "61Ni", "quadrupole_coupling_size_MHz": 22.7, "highest_NQR_line_MHz": 12.0}, "Ga": {"Vzz_1e21_V_per_m2": 6.49, "asymmetry": 0.0, "Vzz_axis": "along c", "isotope": "69Ga", "quadrupole_coupling_size_MHz": 26.8, "highest_NQR_line_MHz": 13.4}}}, "structure": {"cell": {"a": 6.908, "c": 3.282}, "sites": [["Hf", "4g", 0.1712, 0.6712, 0], ["Ni", "4h", 0.3734, 0.8734, 0.5], ["Ga", "2b", 0, 0, 0.5]], "relaxed_in": "r²SCAN", "starting_structure": "a calculated one from the Open Quantum Materials Database"}, "ground_state": {"method": "r²SCAN", "program": "our DFT code", "energy_above_hull_meV_per_atom": 33, "magnetic_order": "none"}, "notes_on_the_results": {"notes": ["By Löwdin's projections, Ga's p orbital along the axis of Vzz holds 0.75 electrons, and the two across it 0.95 each on average. These counts move charge from anions to cations, so they compare only between sites with like neighbours, and to about 0.03 electron. In our tests an imbalance of under 0.2 electron followed the gradient poorly.", "At Hf and Ni, a coarser mesh of k-points may change the gradient by up to a quarter, or by 0.04 × 10²¹ V/m² where it is small."]}, "run_times": {"this_property": ["Our DFT code, r²SCAN single point with electric field gradients (10 atoms, 2,448 k-points): 22 s on 16 vCPUs (AMD EPYC).", "Our DFT code, r²SCAN single point with electric field gradients (10 atoms, 1,176 k-points): 53 s on 4 vCPUs (AMD EPYC).", "Our DFT code, r²SCAN single point (10 atoms, 550 k-points): 36 s on 4 vCPUs (AMD EPYC).", "Together these used 12 vCPU-minutes."]}}